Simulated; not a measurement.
{"formula": "Ba2Pd3AgIn4", "space_group": "P-4m2", "property": "surface energy and work function", "of": {"face": "(1 0 0)", "terminations": ["BaPdAgIn2, with BaPd2In2 at 2.45 Å beneath it as cut", "BaPd2In2, with BaPdAgIn2 at 2.45 Å beneath it as cut"]}, "method": {"name": "r²SCAN on a slab", "program": "dft", "known_error": "In our r²SCAN tests, work functions were 0.2 eV too low on average and up to 0.7 (37 faces of 16 crystals), and five elements' mean surface energies within 21% of measurement; compounds' are untested."}, "notes": ["The surface stress is rough: in our test on one face of a metal, it went from 0.8 to 1.9 N/m with the mesh and the thickness.", "The cut breaks 11.6 Ba–In (3.66 to 3.68 Å), 9.7 Ba–Pd (3.53 to 3.76 Å), 5.8 Pd–In (2.76 to 2.77 Å), 1.9 Ag–In (2.77 Å) and 1.9 Ba–Ag (3.53 Å) bonds per nm², for the two new faces together.", "The slab's two sides differ, so its energy and stress are their means, and any pair of numbers is in the order of the terminations.", "The slab is bare and stoichiometric. A learned potential (PET-OMat) chose its cut and starting positions, from which r²SCAN relaxed it, with its middle held. A reconstruction may have been missed, and no other thickness was tried."], "values": {"mean_surface_energy_J_per_m2": 0.74, "work_function_eV": [3.53, 3.42], "mean_tensile_surface_stress_averaged_over_directions_N_per_m": 0.5, "outer_atoms_move_out_from_slab_middle_A": [{"Ba": -0.1, "Pd": -0.22, "Ag": -0.08, "In": {"least": -0.08, "greatest": 0.13}}, {"Ba": -0.01, "Pd": {"least": -0.33, "greatest": -0.19}, "In": {"least": -0.07, "greatest": 0.26}}]}, "structure": {"cell": {"a": 4.899, "c": 10.514}, "sites": [["Ba", "2g", 0, 0.5, 0.2414], ["Pd", "1a", 0, 0, 0], ["Pd", "2g", 0, 0.5, 0.6203], ["Ag", "1b", 0.5, 0.5, 0], ["In", "1c", 0.5, 0.5, 0.5], ["In", "1d", 0, 0, 0.5], ["In", "2g", 0, 0.5, 0.8777]], "relaxed_in": "r²SCAN", "starting_structure": "a calculated one from the Alexandria database", "slab": {"atoms": 30, "thickness_A": 14.7, "surface_cell": {"a": 4.9, "b": 10.51, "gamma": 90.0}}}, "ground_state": {"method": "r²SCAN", "program": "dft", "energy_above_hull_meV_per_atom": 28, "magnetic_order": "none"}, "run_times": {"this_property": ["The learned potential PET-OMat, first guess at the structure, which DFT may not use (10 atoms): 9 s on 4 vCPUs (AMD EPYC).", "The learned potential PET-OMat, screening and relaxations of candidate slabs, 3 runs (at most 112 atoms): from 33 s (1 face) to 5.8 min (12 faces) on 16 vCPUs (AMD EPYC), summing to 6.9 min.", "r²SCAN relaxation in a fixed cell, 4 runs (cell with vacuum): from 18 s (10 atoms, 64 k-points, 4 steps) to 3.6 min (40 atoms, 18 k-points, 4 steps) on 16 vCPUs (Intel Xeon), summing to 6.4 min.", "r²SCAN single point, 7 runs: from 34 s (10 atoms, 1,008 k-points) to 3.0 min (30 atoms, 72 k-points, cell with vacuum) on 16 vCPUs, summing to 9.1 min.", "r²SCAN single point (10 atoms, 144 k-points, cell with vacuum): 76 s on 4 vCPUs (Intel Xeon).", "Together these used 6.1 vCPU-hours.", "These runs were for 4 cuts of its faces together."]}}